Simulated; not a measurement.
{"material": "amorphous SiO₂/largely crystalline HfO₂ with an oxide layer of 75% Dy and 25% La", "family": "dipole layers between amorphous silica and largely crystalline hafnia", "design": {"dopant": "La", "codopant": "Dy", "share": 75}, "added_cations_1e14_per_cm2": {"Dy": 5.44, "La": 1.81}, "method": "Learned potentials made this structure. NEP89 quenched the two films, and PET-MAD relaxed them, and then, with every mass set to 25 u, melted the middle of the stack at 5000 K, held it at 3200 K for 4.5 ps, cooled it to 1400 K in 9 ps and then to 100 K, and relaxed it. r²SCAN in our DFT code at 500 eV (PAW, Γ point, dipole correction) then relaxed it for up to 12 steps, towards 0.12 eV/Å. Atoms tagged 0 stayed where the potentials put them, and those tagged 2 moved as one body. The undoped stacks' and crystalline oxides' values were calculated beforehand in our DFT code, with the same PAW files. A threshold shift is the vacuum step of a blank, which is the same stack with a layer of HfO₂, less this stack's. The learned potential is poor for open 4f shells, so it melted Y in place of Dy, and only the DFT relaxation tells the two apart. There Dy is trivalent, with its 4f electrons held in the core, so their levels are left out of the gap.", "check_against_measurements": "This method missed its check: for six elements, differences between mean shifts were 0.32 V off, where 0.25 was allowed and predicting no change gives 0.44. That supports a large change's direction, and not its size. The other quantities are unchecked. Measured with Dy alone, in other stacks: about −0.25 V from a 1 nm cap, of which an unknown share reached the interface (Van Elshocht et al., Journal of Vacuum Science and Technology B 27, 209, 2009).", "limits": "There is no silicon channel, gate metal or fixed charge, and the layer was put at the interface by hand. The potentials have no explicit long-range electrostatics. PET-MAD's energies favour large dipoles more than r²SCAN's do, so it probably exaggerates differences between layers. The slab's free faces can set its gap. The melt's height is fixed by an assumed volume for each oxide, which the added thickness mostly repeats.", "note": "This is one small glass. Its step scatters from glass to glass by 0.6 to 1.2 V, depending on the layer, so only the mean of many is a prediction. A state's shares are as our DFT code divides it among the atoms, and another division would give other shares.", "caution": "Some of these results are doubtful; see the notes after them.", "zero_of_the_shifts": "The blank only adds HfO₂ to HfO₂, which should shift nothing, yet its vacuum step lies 0.26 ± 0.05 V from that of the stack with no layer, for an unknown cause. So the zero of these shifts is unsure by about that much, and those from the blank were mostly more negative than the measured ones.", "threshold_shift_of_all_cells_V": {"mean": -0.403, "standard_error": 0.076, "cells": 128, "mean_from_the_stack_with_no_layer": -0.138}, "r2SCAN": {"vacuum_step_hafnia_less_silica_eV": -1.022, "slab_gap_eV": 4.444, "highest_filled_state_shares": {"Si": 0.01, "O": 0.94, "Hf": 0.03, "La": 0.01, "Dy": 0.01}, "lowest_empty_state_shares": {"Si": 0.0, "O": 0.4, "Hf": 0.6, "La": 0.0, "Dy": 0.0}, "threshold_shift_V": -0.218, "largest_force_left_eV_per_angstrom": 0.065, "dopants": {"Dy": {"effective_coordination_number": 5.06, "oxygen_bond_angstrom": 2.232, "share_of_its_oxygens_on_Si": 0.46, "share_of_its_oxygens_on_Hf": 0.54}, "La": {"effective_coordination_number": 4.16, "oxygen_bond_angstrom": 2.367, "share_of_its_oxygens_on_Si": 0.56, "share_of_its_oxygens_on_Hf": 0.33}}, "Si_O_Si_bridges": 42, "oxygens_on_one_Si": 12, "O_O_bonds": 0}, "structure_from_the_learned_potentials": {"cell_angstrom": [10.5, 10.5, 29.0], "elements": "Si Si O O O O Si Si O Si Si Si O O Si O O O O O Si Si Si O Si Si O O Si Si O Si O O O O O Si Si O O O O O O O O O O O Si O Si O O O Si O O O Si O O O O O O O O Si Si O O O O O Hf Hf Hf O O O Hf O O O O O Hf O Hf O Hf O O O O Hf O O Hf O Hf Hf Hf O O Hf Hf O Hf O O O O O Hf O O O O O Hf Hf Hf O Hf O Hf O O O O O O Hf O O O O O Hf O Hf O La O O O O Dy O Dy O O O Dy Dy Dy La O Dy O O", "tags": "11101110100010000010101010011111000100001110011001001010010111100110010111211111121212222121212112221222111211222212111221212112221111222222112111111111111111111111", "positions_angstrom": [[10.318, 9.533, 13.623], [8.301, 0.846, 9.031], [1.851, 5.702, 9.363], [2.651, 1.291, 7.041], [2.657, 10.128, 10.855], [5.956, 6.552, 11.702], [4.35, 6.594, 11.352], [8.625, 1.405, 5.932], [7.81, 8.064, 12.64], [2.862, 2.906, 6.972], [1.826, 6.92, 8.324], [10.411, 3.842, 5.882], [6.057, 2.2, 12.409], [6.499, 3.457, 7.205], [7.624, 4.631, 7.249], [4.256, 3.054, 6.05], [7.015, 5.874, 6.425], [8.949, 10.359, 5.509], [8.598, 6.246, 10.976], [7.37, 8.236, 5.383], [7.744, 8.271, 14.244], [3.783, 0.12, 7.079], [2.874, 4.508, 9.722], [3.461, 9.398, 6.048], [7.391, 7.246, 11.346], [7.291, 8.768, 8.59], [8.755, 1.414, 7.575], [0.527, 2.45, 12.275], [9.96, 2.026, 13.455], [8.512, 4.791, 10.301], [8.73, 7.656, 18.042], [5.634, 2.759, 13.913], [2.096, 7.242, 5.178], [6.136, 8.044, 7.7], [7.091, 1.838, 5.446], [5.385, 1.392, 14.805], [9.135, 4.276, 6.795], [0.604, 6.722, 5.666], [6.324, 7.329, 6.236], [3.176, 3.6, 8.43], [10.442, 9.564, 12.066], [8.804, 9.59, 14.322], [9.661, 0.275, 9.604], [7.843, 4.937, 8.813], [9.776, 2.42, 5.3], [7.267, 8.155, 10.048], [1.74, 8.326, 9.149], [1.421, 3.504, 6.465], [3.222, 7.095, 7.501], [10.006, 4.115, 10.4], [3.409, 7.758, 6.023], [8.639, 8.682, 7.631], [7.45, 2.412, 11.629], [4.869, 7.239, 5.514], [4.114, 5.211, 10.477], [10.0, 7.893, 5.401], [8.78, 8.806, 5.982], [4.035, 7.886, 10.397], [7.026, 10.352, 8.838], [7.642, 1.871, 10.125], [0.691, 3.964, 11.522], [8.624, 4.441, 18.076], [2.048, 3.536, 10.728], [5.224, 0.85, 6.854], [3.758, 9.966, 8.54], [0.786, 5.073, 12.632], [4.2, 3.516, 13.998], [0.204, 5.249, 5.045], [0.657, 6.54, 7.283], [3.104, 9.079, 9.753], [5.748, 2.313, 6.333], [0.208, 0.646, 14.096], [3.73, 2.292, 19.563], [6.208, 2.459, 20.309], [7.877, 2.521, 23.949], [9.862, 2.939, 14.734], [7.226, 6.017, 18.432], [4.835, 4.1, 19.822], [4.755, 7.933, 19.724], [0.791, 4.392, 18.226], [6.149, 0.692, 18.218], [2.627, 6.025, 23.943], [10.123, 7.68, 19.82], [10.319, 2.524, 23.892], [0.206, 9.592, 16.642], [7.879, 6.019, 23.944], [2.62, 9.524, 23.947], [10.273, 7.776, 21.936], [9.024, 7.773, 23.522], [0.807, 7.518, 18.084], [6.437, 9.52, 22.422], [6.151, 4.114, 18.393], [9.024, 0.77, 23.524], [0.843, 6.042, 20.347], [7.55, 4.267, 22.133], [0.623, 8.331, 14.343], [8.74, 6.079, 20.013], [3.771, 0.772, 23.522], [5.023, 0.771, 21.938], [7.552, 0.768, 22.136], [2.059, 2.83, 18.51], [5.024, 7.77, 21.935], [3.771, 7.774, 23.519], [3.773, 4.273, 23.524], [10.233, 0.776, 19.834], [1.066, 1.037, 18.286], [0.959, 2.594, 20.318], [1.187, 6.026, 22.416], [7.587, 9.473, 18.611], [3.342, 7.392, 18.438], [6.437, 6.02, 22.421], [7.551, 7.772, 22.134], [5.023, 4.271, 21.939], [10.274, 0.772, 21.936], [0.956, 9.502, 20.181], [10.32, 6.025, 23.889], [2.126, 5.96, 17.562], [0.528, 6.083, 15.984], [3.278, 4.678, 18.735], [2.301, 7.776, 22.128], [2.302, 0.775, 22.131], [3.741, 9.735, 19.521], [6.436, 2.518, 22.422], [7.554, 2.551, 18.515], [1.184, 9.525, 22.417], [6.212, 9.528, 20.305], [4.977, 0.738, 19.856], [10.315, 9.525, 23.892], [1.188, 2.524, 22.419], [2.626, 2.524, 23.948], [5.774, 6.032, 20.108], [6.808, 5.783, 16.492], [8.982, 9.41, 20.038], [3.152, 6.09, 15.796], [5.062, 9.52, 23.89], [9.024, 4.269, 23.52], [5.068, 2.52, 23.896], [5.07, 6.024, 23.895], [7.872, 9.521, 23.955], [2.302, 4.274, 22.133], [2.513, 2.865, 16.588], [9.996, 4.436, 19.805], [10.274, 4.27, 21.934], [9.996, 7.767, 16.368], [8.786, 0.744, 18.384], [2.888, 1.64, 14.967], [8.572, 7.095, 15.002], [3.452, 10.321, 16.38], [7.898, 2.397, 16.556], [7.622, 3.999, 11.404], [5.611, 10.152, 16.054], [8.981, 2.634, 19.945], [2.079, 9.491, 18.01], [8.603, 1.75, 12.622], [3.596, 6.582, 12.79], [6.154, 7.934, 18.303], [1.696, 6.392, 14.06], [0.77, 0.526, 10.836], [9.261, 0.683, 16.212], [5.231, 5.857, 14.785], [7.707, 9.723, 16.602], [8.419, 4.356, 15.766], [6.716, 3.884, 14.399], [6.199, 8.411, 14.695]]}, "structure_after_r2SCAN": {"cell_angstrom": [10.5, 10.5, 29.0], "elements": "Si Si O O O O Si Si O Si Si Si O O Si O O O O O Si Si Si O Si Si O O Si Si O Si O O O O O Si Si O O O O O O O O O O O Si O Si O O O Si O O O Si O O O O O O O O Si Si O O O O O Hf Hf Hf O O O Hf O O O O O Hf O Hf O Hf O O O O Hf O O Hf O Hf Hf Hf O O Hf Hf O Hf O O O O O Hf O O O O O Hf Hf Hf O Hf O Hf O O O O O O Hf O O O O O Hf O Hf O La O O O O Dy O Dy O O O Dy Dy Dy La O Dy O O", "tags": "11101110100010000010101010011111000100001110011001001010010111100110010111211111121212222121212112221222111211222212111221212112221111222222112111111111111111111111", "positions_angstrom": [[10.186, 9.549, 13.584], [8.292, 0.848, 9.023], [1.842, 5.705, 9.364], [2.651, 1.291, 7.041], [2.626, 10.12, 10.854], [5.917, 6.544, 11.685], [4.315, 6.596, 11.318], [8.625, 1.405, 5.932], [7.728, 8.12, 12.59], [2.862, 2.906, 6.972], [1.826, 6.92, 8.324], [10.411, 3.842, 5.882], [5.969, 2.183, 12.313], [6.499, 3.457, 7.205], [7.624, 4.631, 7.249], [4.256, 3.054, 6.05], [7.015, 5.874, 6.425], [8.949, 10.359, 5.509], [8.573, 6.23, 11.016], [7.37, 8.236, 5.383], [7.593, 8.322, 14.186], [3.783, 0.12, 7.079], [2.858, 4.504, 9.721], [3.461, 9.398, 6.048], [7.353, 7.234, 11.332], [7.291, 8.768, 8.59], [8.755, 1.414, 7.575], [0.456, 2.442, 12.242], [9.863, 2.036, 13.407], [8.49, 4.79, 10.303], [8.508, 7.719, 17.939], [5.528, 2.753, 13.809], [2.096, 7.242, 5.178], [6.136, 8.044, 7.7], [7.091, 1.838, 5.446], [5.266, 1.4, 14.714], [9.135, 4.276, 6.795], [0.604, 6.722, 5.666], [6.324, 7.329, 6.236], [3.176, 3.6, 8.43], [10.359, 9.521, 12.031], [8.669, 9.633, 14.268], [9.639, 0.256, 9.593], [7.843, 4.937, 8.813], [9.776, 2.42, 5.3], [7.269, 8.12, 10.02], [1.725, 8.332, 9.131], [1.421, 3.504, 6.465], [3.222, 7.095, 7.501], [9.977, 4.103, 10.369], [3.409, 7.758, 6.023], [8.639, 8.682, 7.631], [7.381, 2.411, 11.575], [4.869, 7.239, 5.514], [4.108, 5.204, 10.454], [10.0, 7.893, 5.401], [8.78, 8.806, 5.982], [4.023, 7.887, 10.362], [7.026, 10.352, 8.838], [7.623, 1.904, 10.07], [0.649, 3.952, 11.498], [8.406, 4.507, 17.983], [2.021, 3.541, 10.727], [5.224, 0.85, 6.854], [3.758, 9.966, 8.54], [0.713, 5.049, 12.619], [4.088, 3.503, 13.869], [0.204, 5.249, 5.045], [0.657, 6.54, 7.283], [3.087, 9.083, 9.744], [5.748, 2.313, 6.333], [0.101, 0.65, 14.03], [3.514, 2.355, 19.416], [5.974, 2.521, 20.189], [7.612, 2.594, 23.831], [9.73, 2.929, 14.692], [7.004, 6.084, 18.328], [4.607, 4.164, 19.703], [4.528, 8.003, 19.603], [0.564, 4.45, 18.113], [5.922, 0.744, 18.088], [2.362, 6.098, 23.825], [9.891, 7.749, 19.705], [10.053, 2.596, 23.774], [-0.024, 9.644, 16.59], [7.614, 6.092, 23.826], [2.355, 9.597, 23.829], [10.007, 7.849, 21.817], [8.758, 7.845, 23.404], [0.599, 7.563, 17.974], [6.171, 9.593, 22.304], [5.922, 4.182, 18.278], [8.759, 0.842, 23.406], [0.6, 6.111, 20.229], [7.284, 4.34, 22.014], [0.483, 8.362, 14.328], [8.5, 6.148, 19.905], [3.505, 0.844, 23.404], [4.757, 0.843, 21.819], [7.287, 0.841, 22.018], [1.834, 2.893, 18.397], [4.758, 7.842, 21.817], [3.505, 7.846, 23.401], [3.508, 4.345, 23.406], [10.008, 0.845, 19.711], [0.84, 1.106, 18.163], [0.721, 2.668, 20.197], [0.922, 6.098, 22.298], [7.363, 9.54, 18.496], [3.112, 7.452, 18.338], [6.172, 6.092, 22.303], [7.286, 7.845, 22.016], [4.757, 4.344, 21.821], [10.009, 0.844, 21.818], [0.72, 9.57, 20.055], [10.054, 6.097, 23.771], [1.919, 6.003, 17.455], [0.351, 6.111, 15.878], [3.043, 4.742, 18.648], [2.035, 7.849, 22.01], [2.037, 0.848, 22.013], [3.513, 9.799, 19.414], [6.171, 2.59, 22.304], [7.323, 2.617, 18.411], [0.919, 9.598, 22.299], [5.983, 9.599, 20.185], [4.748, 0.8, 19.73], [10.05, 9.598, 23.774], [0.922, 2.597, 22.301], [2.36, 2.597, 23.83], [5.546, 6.104, 19.992], [6.641, 5.814, 16.383], [8.745, 9.476, 19.928], [2.993, 6.135, 15.706], [4.796, 9.593, 23.772], [8.759, 4.342, 23.402], [4.802, 2.593, 23.778], [4.804, 6.097, 23.777], [7.607, 9.594, 23.837], [2.036, 4.347, 22.014], [2.318, 2.975, 16.487], [9.766, 4.499, 19.688], [10.008, 4.343, 21.816], [9.817, 7.812, 16.286], [8.556, 0.812, 18.282], [2.742, 1.702, 14.89], [8.398, 7.133, 14.934], [3.24, 10.368, 16.284], [7.706, 2.473, 16.464], [7.582, 3.997, 11.389], [5.404, 10.15, 15.95], [8.744, 2.699, 19.84], [1.859, 9.544, 17.911], [8.517, 1.735, 12.574], [3.514, 6.592, 12.727], [5.918, 8.006, 18.17], [1.573, 6.45, 13.996], [0.727, 0.496, 10.855], [9.068, 0.757, 16.124], [5.076, 5.836, 14.692], [7.514, 9.792, 16.488], [8.28, 4.406, 15.691], [6.601, 3.886, 14.291], [6.038, 8.45, 14.591]]}, "notes_on_the_results": {"known_limit": "Where our DFT code holds a lanthanide's 4f shell in the core, it uses pslibrary's PAW files with an added f projector. That projector was set by agreement with VASP, so a repeat in VASP isn't wholly independent. "}, "run_times": ["melt and quench of 2 cells with the learned potential PET-MAD, 64 runs (164 atoms): 2,496 to 7,906 s each on 4 vCPUs (AMD EPYC, Intel Xeon).", "r²SCAN relaxation in our DFT code, 128 runs (164 atoms): 144 to 1,318 s each on 16 vCPUs (AMD EPYC, Intel Xeon).", "HSE06 single point in our DFT code, 4 runs (164 atoms): 440 to 667 s each on 16 vCPUs (AMD EPYC)."]}